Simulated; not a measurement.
{"formula": "Na2CeNpN4", "space_group": "P2/m", "property": "effective masses", "method": {"name": "r²SCAN without spin–orbit coupling or phonons, as the bare bands' conductivity masses, averaged over each edge's carriers at 300 K", "program": "The DFT code and BoltzTraP2 26.3.1"}, "notes": ["A carrier's mass is the harmonic mean over directions.", "The distance to the next band is the least at one k-point, among the states within 0.1 eV of the edge.", "The moments are held in their order, which a real crystal may have lost at 300 K. Another order, even of nearly the same energy, can halve or double a heavy mass.", "In reality an actinide's 5f bands are much changed by spin–orbit coupling and by correlation, which are left out, so the figures for any edge that is made of them are only a rough guide.", "The remaining notes are on the crystal's structure and ground state.", "A partly filled 5f shell has several states in r²SCAN, and a calculation can end in one that is up to 0.1 eV per atom above the lowest, with another gap and another ranking of the magnetic orders.", "The ground state's moments on neptunium are the spins alone, without the orbital moments that spin–orbit coupling brings. The real moments on neptunium, and their order, may be quite different, or they may vanish.", "r²SCAN puts the filled 5f levels of neptunium too high and the empty ones too low, so the real gap may be much wider than r²SCAN's.", "With spin–orbit coupling a gap in r²SCAN is usually too narrow, so it needn't be nearer the real one than the gap without.", "r²SCAN can choose the wrong magnetic order, or give one to a crystal that really has none."], "caution": "Some of these results are doubtful; see the notes after them.", "structure": {"cell": {"a": 5.918, "b": 3.551, "c": 6.045, "beta": 109.39}, "sites": [["Na", "1a", 0, 0, 0], ["Na", "1f", 0, 0.5, 0.5], ["Ce", "1e", 0.5, 0.5, 0], ["Np", "1g", 0.5, 0, 0.5], ["N", "2m", 0.3184, 0, 0.7384], ["N", "2n", 0.3113, 0.5, 0.2841]], "relaxed_in": "r²SCAN", "starting_structure": "a calculated one from the Alexandria database"}, "values": {"electron_mass_mₑ": 3.5, "electron_masses_by_direction_mₑ": {"along b": 2.0, "at 7° from c": 3.3, "at 7° from the normal to the bc plane": 19}, "electron_density_of_states_mass_mₑ": 3.8, "effective_density_of_conduction_states_at_300_K_per_cm3": 1.9e+20, "distance_to_the_next_conduction_band_of_its_spin_eV": 0.02, "hole_mass_mₑ": 3.2, "hole_masses_by_direction_mₑ": {"at 13° from c": 1.6, "along b": 4.0, "at 13° from the normal to the bc plane": 18}, "hole_density_of_states_mass_mₑ": 3.7, "effective_density_of_valence_states_at_300_K_per_cm3": 1.8e+20, "distance_to_the_next_valence_band_of_its_spin_eV": 0.22}, "ground_state": {"method": "r²SCAN", "program": "dft", "energy_above_hull_meV_per_atom": 0, "magnetic_order": "antiferromagnetic"}, "notes_on_the_results": {"notes": ["The gap of these bands, 1.13 eV, is well under HSE06's, 2.17, so their edges may be other states than the real ones, or have other shapes.", "The conduction band may be cerium's 4f, which r²SCAN misplaces.", "The magnetic cell is twice as large as the crystal's primitive cell. That folds the bands, so the next band can be the same one, brought from another wavevector."], "on_the_method": {"known_error": "We have no test on magnets or on bands as narrow as its electrons' and holes', whose masses depend strongly on the functional, and whose real carriers often hop as small polarons."}}, "run_times": {"this_property": ["r²SCAN single point with band energies, 5 runs (16 atoms, 160 k-points, spin-polarised): from 40 s to 1.9 min (both of those: bands at 320 k-points) on 16 vCPUs, summing to 5.9 min.", "BoltzTraP2, band interpolation and Boltzmann transport (16 atoms, 26 bands, 499 irreducible k-points): 12 s on 4 vCPUs (AMD EPYC).", "Together these used 95 vCPU-minutes."]}}